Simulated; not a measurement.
{"material": "TiN(001) on C(001) (diamond structure)", "family": "metal films on covalent crystals", "design": {"metal": "TiN(001)", "substrate": "diamond(001)"}, "interface": "TiN(001) on C(001) (diamond structure)", "metal_structure": "rock salt", "model": "A clean film on a clean face, at 0 K. It is strained to a common cell with at least six of its atoms to a layer, and never to a smaller one or a multiple of that, even where the two lattices match, so it usually meets the face at many different sites. The work of adhesion is the work to part them, or twice the metal's surface energy if that is less. The contact angle follows from it by the Young–Dupré equation.", "method": "r²SCAN+rVV10 with PAW at 450 eV, in the DFT code. The learned potential PET-MAD searched for the face's reconstruction and the film's placing, and DFT relaxed the lowest that it found, with the ceramic's lower half held and the film's outer layers rigid. There is no dipole correction. Each material's crystal and surface energy, and an insulator's band edges, were calculated once beforehand, and aren't among this design's timed runs.", "check_against_measurements": {"summary": "This method failed its check. The work of adhesion was compared with published wetting, mostly read at second hand. Nearly all is of liquid drops, whose works were divided by 0.78, the median ratio of the liquids' measured tensions to the calculated surface energies. On 27 pairs, changes were 0.65 J/m² off, where 0.45 was allowed and predicting none gives 0.61, and the values were 0.7 J/m² too high on average, perhaps because the measured faces were oxidised. Changes of metal on one crystal were 0.44 off, against 0.70, and changes of crystal 0.92, against 0.36. The angle was not scored, and the height and the barrier are unchecked. Only six of the listed crystals were compared, and no film of Sb, Bi or a compound.", "properties": {}}, "warnings": ["The film is perfectly ordered, and none of its elements is let gather at a face. Its contact angle is only formal."], "work_of_adhesion_J_per_m2": 2.3, "work_to_part_J_per_m2": 2.3, "work_to_part_before_sides_relax_J_per_m2": 5.46, "work_to_part_by_PET_MAD_J_per_m2": 1.03, "given_back_as_sides_relax_J_per_m2": {"film": 1.81, "ceramic": 1.35}, "contact_angle_degrees": 73, "metal_surface_energy_J_per_m2": 1.78, "ceramic_surface_energy_mean_of_both_faces_J_per_m2": 5.57, "first_layer_above_highest_ceramic_atom_angstrom": 2.1, "first_layer_to_nearest_ceramic_atom": {"N–C": {"least_angstrom": 2.54, "mean_angstrom": 2.67, "film_atoms": 7, "film_atoms_near_the_least": 7, "near_means_within_angstrom": 0.35}, "Ti–C": {"least_angstrom": 2.05, "mean_angstrom": 2.19, "film_atoms": 7, "film_atoms_near_the_least": 7, "near_means_within_angstrom": 0.35}}, "in_the_top_angstrom_of_a_cell_of_the_bare_face": "4 C", "area_angstrom2": 63.3, "film_principal_strains": [0.0685, -0.0518], "angle_as_laid_between_film_shortest_in_plane_bond_and_face_shortest_repeat_degrees": 28.6, "k_mesh": [4, 3, 1], "electron_barrier_with_HSE06_edges_eV": 4.22, "ceramic_HSE06_gap_on_its_mesh_eV": 5.34, "barrier_range_over_the_middle_atoms_eV": 0.53, "barrier_definition": "The bulk's HSE06 conduction edge, lined up on the electrostatic potential at the slab's middle atoms, less the slab's r²SCAN+rVV10 Fermi level. The range is the span of those atoms' line-ups. That span is between single sites of a thin, relaxed slab, and isn't the mean's error. In 173 test designs the innermost atoms alone moved the mean by at most about 0.25 eV.", "bulk_HSE06_and_r2SCAN_edges_seconds_on_16_CPUs": 7, "structure_relaxed_by_PET_MAD": {"cell_angstrom": [[5.032, 5.032, 0.0], [-5.032, 7.548, 0.0], [0.0, 0.0, 27.44]], "elements": ["C", "C", "C", "C", "C", "C", "C", "C", "C", "C", "C", "C", "C", "C", "C", "C", "C", "C", "C", "C", "C", "C", "C", "C", "C", "C", "C", "C", "C", "C", "C", "C", "C", "C", "C", "C", "C", "C", "C", "C", "C", "C", "C", "C", "C", "C", "C", "C", "C", "C", "C", "C", "C", "C", "C", "C", "C", "C", "C", "C", "C", "C", "C", "C", "C", "C", "C", "C", "C", "C", "C", "C", "C", "C", "C", "C", "C", "C", "C", "C", "C", "C", "C", "C", "C", "C", "C", "C", "C", "C", "C", "C", "C", "C", "C", "C", "C", "C", "C", "C", "Ti", "Ti", "Ti", "Ti", "Ti", "Ti", "Ti", "N", "N", "N", "N", "N", "N", "N", "Ti", "Ti", "Ti", "Ti", "Ti", "Ti", "Ti", "N", "N", "N", "N", "N", "N", "N", "Ti", "Ti", "Ti", "Ti", "Ti", "Ti", "Ti", "N", "N", "N", "N", "N", "N", "N", "Ti", "Ti", "Ti", "Ti", "Ti", "Ti", "Ti", "N", "N", "N", "N", "N", "N", "N"], "positions_angstrom": [[0.687, 1.26, 5.5], [0.687, 3.776, 5.5], [0.687, 6.292, 5.5], [0.687, 8.807, 5.5], [0.687, 11.323, 5.5], [-0.688, 8.808, 5.5], [-0.688, 11.323, 5.5], [-0.688, 1.26, 5.5], [-0.688, 3.776, 5.5], [-0.688, 6.292, 5.5], [-3.866, 7.549, 6.179], [1.165, 2.517, 6.179], [1.165, 5.033, 6.179], [1.165, 7.549, 6.179], [1.165, 10.065, 6.179], [-1.166, 7.549, 6.179], [-1.166, 10.065, 6.179], [3.866, 5.034, 6.179], [-1.166, 2.518, 6.179], [-1.166, 5.034, 6.179], [-0.0, 0.001, 7.237], [-0.0, 2.517, 7.237], [-0.0, 5.033, 7.237], [-0.0, 7.549, 7.237], [-0.0, 10.065, 7.237], [-2.516, 7.549, 6.983], [2.516, 2.517, 6.983], [2.516, 5.033, 6.983], [2.516, 7.549, 6.983], [-2.516, 5.033, 6.983], [-2.516, 8.806, 7.928], [2.516, 3.775, 7.928], [2.516, 6.291, 7.928], [-2.516, 3.775, 7.928], [-2.516, 6.291, 7.928], [-0.0, 1.259, 8.072], [-0.0, 3.775, 8.072], [-0.0, 6.291, 8.072], [-0.0, 8.807, 8.072], [-0.0, 11.323, 8.072], [1.258, 1.258, 8.896], [1.258, 3.774, 8.896], [1.258, 6.29, 8.896], [1.258, 8.806, 8.896], [-3.774, 6.29, 8.896], [-1.258, 8.806, 8.896], [3.774, 3.774, 8.896], [3.774, 6.29, 8.896], [-1.258, 3.774, 8.896], [-1.258, 6.29, 8.896], [-3.752, 7.553, 9.788], [1.278, 2.518, 9.793], [1.28, 5.026, 9.79], [1.279, 7.545, 9.78], [1.283, 10.069, 9.776], [-1.285, 7.55, 9.78], [-1.284, 10.07, 9.784], [3.753, 5.03, 9.793], [-1.279, 2.51, 9.787], [-1.282, 5.03, 9.78], [0.006, 0.003, 10.632], [0.0, 2.513, 10.634], [-0.005, 5.022, 10.621], [-0.009, 7.549, 10.604], [0.002, 10.077, 10.603], [-2.518, 7.557, 10.736], [2.51, 2.522, 10.747], [2.516, 5.025, 10.746], [2.518, 7.537, 10.726], [-2.513, 5.032, 10.722], [-2.518, 8.821, 11.68], [2.512, 3.77, 11.686], [2.515, 6.278, 11.668], [-2.512, 3.758, 11.634], [-2.517, 6.303, 11.65], [0.017, 11.32, 11.473], [0.007, 1.258, 11.49], [-0.012, 3.769, 11.487], [-0.015, 6.278, 11.447], [-0.002, 8.832, 11.421], [1.162, 1.259, 12.521], [1.135, 3.774, 12.509], [1.16, 6.27, 12.477], [1.186, 8.801, 12.399], [-3.839, 6.283, 12.48], [-1.16, 8.844, 12.463], [-1.138, 11.32, 12.487], [3.871, 6.288, 12.484], [-1.192, 3.762, 12.49], [-1.193, 6.295, 12.46], [-4.181, 7.515, 13.33], [0.792, 2.525, 13.338], [0.719, 5.043, 13.286], [0.693, 7.559, 13.083], [0.917, 9.998, 13.246], [-0.72, 7.579, 13.155], [-0.714, 10.066, 13.292], [4.23, 5.028, 13.268], [-0.869, 2.498, 13.325], [-0.904, 5.058, 13.278], [-0.942, 11.864, 15.183], [-1.734, 14.635, 15.472], [-2.51, 17.419, 15.099], [-3.199, 20.176, 15.538], [1.11, 15.372, 15.466], [-4.803, 13.081, 15.276], [-5.255, 16.588, 15.141], [-2.78, 12.513, 15.612], [-3.459, 15.59, 15.541], [-4.283, 18.335, 15.702], [0.037, 13.628, 15.696], [-0.693, 16.43, 15.679], [-1.52, 19.142, 15.632], [-2.196, 9.45, 15.632], [-2.094, 9.611, 17.69], [-2.833, 12.504, 17.623], [-3.57, 15.415, 17.66], [-4.286, 18.23, 17.713], [0.008, 13.548, 17.753], [-0.694, 16.456, 17.736], [-1.395, 19.29, 17.683], [-1.049, 11.596, 17.718], [-1.77, 14.491, 17.659], [-2.484, 17.345, 17.725], [-3.203, 20.208, 17.686], [1.13, 15.553, 17.692], [-4.63, 13.395, 17.649], [-5.348, 16.274, 17.665], [-1.042, 11.596, 19.828], [-1.761, 14.471, 19.828], [-2.48, 17.346, 19.828], [-3.198, 20.222, 19.828], [1.114, 15.549, 19.828], [-4.636, 13.393, 19.828], [-5.355, 16.268, 19.828], [-2.839, 12.494, 19.828], [-3.558, 15.369, 19.828], [-4.277, 18.245, 19.828], [0.036, 13.572, 19.828], [-0.683, 16.448, 19.828], [-1.401, 19.323, 19.828], [-2.12, 9.619, 19.828], [-2.12, 9.619, 21.94], [-2.839, 12.494, 21.94], [-3.558, 15.369, 21.94], [-4.277, 18.245, 21.94], [0.036, 13.572, 21.94], [-0.683, 16.448, 21.94], [-1.401, 19.323, 21.94], [-1.042, 11.596, 21.94], [-1.761, 14.471, 21.94], [-2.48, 17.346, 21.94], [-3.198, 20.222, 21.94], [1.114, 15.549, 21.94], [-4.636, 13.393, 21.94], [-5.355, 16.268, 21.94]]}, "structure_relaxed_by_DFT": {"cell_angstrom": [[5.032, 5.032, 0.0], [-5.032, 7.548, 0.0], [0.0, 0.0, 27.44]], "elements": ["C", "C", "C", "C", "C", "C", "C", "C", "C", "C", "C", "C", "C", "C", "C", "C", "C", "C", "C", "C", "C", "C", "C", "C", "C", "C", "C", "C", "C", "C", "C", "C", "C", "C", "C", "C", "C", "C", "C", "C", "C", "C", "C", "C", "C", "C", "C", "C", "C", "C", "C", "C", "C", "C", "C", "C", "C", "C", "C", "C", "C", "C", "C", "C", "C", "C", "C", "C", "C", "C", "C", "C", "C", "C", "C", "C", "C", "C", "C", "C", "C", "C", "C", "C", "C", "C", "C", "C", "C", "C", "C", "C", "C", "C", "C", "C", "C", "C", "C", "C", "Ti", "Ti", "Ti", "Ti", "Ti", "Ti", "Ti", "N", "N", "N", "N", "N", "N", "N", "Ti", "Ti", "Ti", "Ti", "Ti", "Ti", "Ti", "N", "N", "N", "N", "N", "N", "N", "Ti", "Ti", "Ti", "Ti", "Ti", "Ti", "Ti", "N", "N", "N", "N", "N", "N", "N", "Ti", "Ti", "Ti", "Ti", "Ti", "Ti", "Ti", "N", "N", "N", "N", "N", "N", "N"], "positions_angstrom": [[0.687, 1.26, 5.5], [0.687, 3.776, 5.5], [0.687, 6.292, 5.5], [0.687, 8.807, 5.5], [0.687, 11.323, 5.5], [-0.688, 8.808, 5.5], [-0.688, 11.323, 5.5], [-0.688, 1.26, 5.5], [-0.688, 3.776, 5.5], [-0.688, 6.292, 5.5], [-3.866, 7.549, 6.179], [1.165, 2.517, 6.179], [1.165, 5.033, 6.179], [1.165, 7.549, 6.179], [1.165, 10.065, 6.179], [-1.166, 7.549, 6.179], [-1.166, 10.065, 6.179], [3.866, 5.034, 6.179], [-1.166, 2.518, 6.179], [-1.166, 5.034, 6.179], [-0.0, 0.001, 7.237], [-0.0, 2.517, 7.237], [-0.0, 5.033, 7.237], [-0.0, 7.549, 7.237], [-0.0, 10.065, 7.237], [-2.516, 7.549, 6.983], [2.516, 2.517, 6.983], [2.516, 5.033, 6.983], [2.516, 7.549, 6.983], [-2.516, 5.033, 6.983], [-2.516, 8.806, 7.928], [2.516, 3.775, 7.928], [2.516, 6.291, 7.928], [-2.516, 3.775, 7.928], [-2.516, 6.291, 7.928], [-0.0, 1.259, 8.072], [-0.0, 3.775, 8.072], [-0.0, 6.291, 8.072], [-0.0, 8.807, 8.072], [-0.0, 11.323, 8.072], [1.258, 1.258, 8.896], [1.258, 3.774, 8.896], [1.258, 6.29, 8.896], [1.258, 8.806, 8.896], [-3.774, 6.29, 8.896], [-1.258, 8.806, 8.896], [3.774, 3.774, 8.896], [3.774, 6.29, 8.896], [-1.258, 3.774, 8.896], [-1.258, 6.29, 8.896], [-3.75, 7.553, 9.789], [1.28, 2.517, 9.792], [1.282, 5.026, 9.788], [1.282, 7.545, 9.78], [1.285, 10.069, 9.776], [-1.286, 7.55, 9.779], [-1.283, 10.07, 9.784], [3.754, 5.03, 9.793], [-1.278, 2.509, 9.786], [-1.281, 5.03, 9.779], [0.006, 0.002, 10.634], [0.0, 2.511, 10.632], [-0.003, 5.019, 10.616], [-0.007, 7.55, 10.604], [0.004, 10.08, 10.604], [-2.515, 7.559, 10.738], [2.514, 2.522, 10.75], [2.517, 5.024, 10.747], [2.518, 7.536, 10.727], [-2.512, 5.033, 10.723], [-2.514, 8.822, 11.685], [2.514, 3.771, 11.692], [2.517, 6.274, 11.672], [-2.51, 3.759, 11.635], [-2.514, 6.303, 11.653], [0.02, 11.32, 11.48], [0.007, 1.256, 11.49], [-0.011, 3.766, 11.483], [-0.02, 6.277, 11.444], [-0.0, 8.833, 11.425], [1.169, 1.261, 12.51], [1.14, 3.771, 12.505], [1.16, 6.263, 12.48], [1.192, 8.804, 12.406], [-3.831, 6.284, 12.476], [-1.144, 8.847, 12.47], [-1.14, 11.326, 12.496], [3.863, 6.285, 12.482], [-1.196, 3.761, 12.478], [-1.189, 6.293, 12.454], [-4.163, 7.526, 13.327], [0.8, 2.517, 13.321], [0.725, 5.032, 13.292], [0.701, 7.553, 13.07], [0.927, 10.012, 13.258], [-0.71, 7.573, 13.161], [-0.705, 10.066, 13.32], [4.233, 5.034, 13.28], [-0.874, 2.505, 13.312], [-0.902, 5.05, 13.27], [-1.02, 11.756, 15.147], [-1.698, 14.622, 15.326], [-2.526, 17.436, 15.059], [-3.245, 20.245, 15.42], [1.113, 15.476, 15.375], [-4.822, 13.129, 15.244], [-5.288, 16.547, 15.179], [-2.821, 12.463, 15.58], [-3.482, 15.561, 15.479], [-4.304, 18.338, 15.665], [0.013, 13.633, 15.652], [-0.714, 16.456, 15.633], [-1.535, 19.202, 15.57], [-2.201, 9.508, 15.583], [-2.121, 9.634, 17.61], [-2.869, 12.504, 17.553], [-3.565, 15.448, 17.542], [-4.295, 18.278, 17.639], [0.005, 13.603, 17.653], [-0.712, 16.474, 17.664], [-1.435, 19.303, 17.583], [-1.067, 11.629, 17.626], [-1.793, 14.505, 17.584], [-2.506, 17.368, 17.618], [-3.224, 20.239, 17.605], [1.099, 15.564, 17.614], [-4.656, 13.414, 17.565], [-5.365, 16.296, 17.548], [-1.064, 11.623, 19.74], [-1.782, 14.498, 19.74], [-2.501, 17.374, 19.74], [-3.22, 20.249, 19.74], [1.093, 15.577, 19.74], [-4.658, 13.42, 19.74], [-5.377, 16.296, 19.74], [-2.861, 12.522, 19.74], [-3.58, 15.397, 19.74], [-4.298, 18.272, 19.74], [0.015, 13.6, 19.74], [-0.704, 16.475, 19.74], [-1.423, 19.351, 19.74], [-2.142, 9.646, 19.74], [-2.142, 9.646, 21.853], [-2.861, 12.522, 21.853], [-3.58, 15.397, 21.853], [-4.298, 18.272, 21.853], [0.015, 13.6, 21.853], [-0.704, 16.475, 21.853], [-1.423, 19.351, 21.853], [-1.064, 11.623, 21.853], [-1.782, 14.498, 21.853], [-2.501, 17.374, 21.853], [-3.22, 20.249, 21.853], [1.093, 15.577, 21.853], [-4.658, 13.42, 21.853], [-5.377, 16.296, 21.853]]}, "run_times": ["search of a film's placings with PET-MAD (156 atoms): 163 s on 16 vCPUs (AMD EPYC).", "r²SCAN+rVV10 relaxation of a slab, 5 runs (56 to 156 atoms): 35 to 537 s each on 16 vCPUs (AMD EPYC).", "r²SCAN+rVV10 levels of a slab (156 atoms): 62 s on 16 vCPUs (AMD EPYC)."]}